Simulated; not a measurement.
{"formula": "Li2Pd3B", "space_group": "P4_332", "property": "sound speeds, the Debye temperature, and rough estimates of the thermal conductivity", "method": {"name": "Christoffel's equation for sound, starting from the crystal as relaxed in revPBE+D3", "program": "dft", "in_general": "The elastic constants, from strained cells in the ground state's own method, give the speeds and the Debye temperature. Cahill's model gives the conductivity of a glass, and Slack's formula a rough one for the crystal, with no scattering calculated and the anharmonicity guessed from Poisson's ratio. In our test on 51 measured crystals, with r²SCAN's elastic constants, Slack's was typically off by a factor of 2.6, either way. The ground state's own program gives the stresses. Our own scripts fit the elastic constants to them, and apply the published formulas."}, "values": {"longitudinal_sound_speed_of_a_polycrystal_in_km/s": null, "shear_sound_speed_of_a_polycrystal_in_km/s": null, "Debye_mean_of_the_sound_speeds_in_km/s": null, "highest_sound_speed_in_any_direction_in_km/s": null, "lowest_sound_speed_in_any_direction_in_km/s": null, "acoustic_impedance_of_a_polycrystal_in_MRayl": null, "Debye_temperature_from_the_elastic_constants_in_K": null, "least_lattice_thermal_conductivity_at_300_K_by_Cahill's_model_in_W/(m_K)": null, "lattice_thermal_conductivity_at_300_K_by_Slack's_formula_in_W/(m_K)": null}, "structure": {"cell": {"a": 6.668}, "sites": [["Li", "8c", 0.4451, 0.4451, 0.4451], ["Pd", "12d", 0.125, 0.6937, 0.5563], ["B", "4a", 0.125, 0.125, 0.125]], "relaxed_in": "revPBE+D3", "starting_structure": "a measured one from the Crystallography Open Database"}, "notes_on_the_results": {"notes": ["Sound, from the elastic constants by the DFT code's revPBE+D3: not settled. Two cells with opposite strains lie on average 1.54 meV per atom lower than they would if their stress were linear in the strain, so the stresses give no reliable elastic constants. That happens where a strain of that size tips the atoms towards another arrangement."]}, "run_times": {"this_calculation": ["revPBE+D3 relaxation in a fixed cell for the elastic constants, 3 runs (24 atoms, 10×10×10 k-mesh): from 24 s (3 steps) to 7.5 min (14 steps) on 16 vCPUs (AMD EPYC), summing to 15 min.", "revPBE+D3 single point for the elastic constants (24 atoms, 10×10×10 k-mesh): 12 s on 16 vCPUs (AMD EPYC).", "Together these used 4.0 vCPU-hours."]}}